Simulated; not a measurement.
{"formula": "Ba3Fe10SnO20", "space_group": "C2/m", "property": "electric field gradients and quadrupole couplings", "method": {"name": "r²SCAN+U (U = 2.5 eV on Fe)", "program": "dft", "known_error": "In our tests on 74 crystals, none a known magnet or with a U, 83 quadrupole couplings lay typically 10% from the measured ones, but small ones can be far off, and in four salts with nearly degenerate d orbitals Fe's Mössbauer splittings were mostly 1.6 to 3 times too large."}, "notes": ["The gradients are for atoms at rest. Vzz is the tensor's principal value of largest size. A coupling is the size of eQVzz/h, for the isotope's tabulated quadrupole moment Q (Stone, IAEA, INDC(NDS)-0833, 2021). A site's number counts its element's sites in the structure's order.", "Spin–orbit coupling is left out, which can move the gradients at and beside Sn. In our tests it moved some heavy elements' by next to nothing, and Bi's in Bi₂Se₃ by over half.", "The gradients are those of the magnetic state, whose order, uneven filling of the orbitals or slight distortion can give a site a gradient or an asymmetry that the structure's symmetry forbids. Where it makes a site's atoms differ, the largest is given. An NQR line leaves out the hyperfine field of that order, which would split it.", "The remaining notes are on the crystal's structure and ground state.", "In our tests on oxides, the gap in r²SCAN with a U missed measured ones by 0.5 eV on average, and was about as often too wide as too narrow.", "r²SCAN+U can choose the wrong magnetic order, or give one to a crystal that really has none."], "values": {"sites": {"Ba1": {"Vzz_1e21_V_per_m2": -14.9, "asymmetry": 0.59, "isotope": "137Ba", "quadrupole_coupling_size_MHz": 85.0, "highest_NQR_line_MHz": 44.9}, "Ba2": {"Vzz_1e21_V_per_m2": -12.9, "asymmetry": 0.32, "isotope": "137Ba", "quadrupole_coupling_size_MHz": 73.5, "highest_NQR_line_MHz": 37.4}, "Fe1": {"Vzz_1e21_V_per_m2": -0.48, "asymmetry": 0.01}, "Fe2": {"Vzz_1e21_V_per_m2": -4.74, "asymmetry": 0.69}, "Fe3": {"Vzz_1e21_V_per_m2": -1.42, "asymmetry": 0.79}, "Sn": {"Vzz_1e21_V_per_m2": -9.77, "asymmetry": 0.06}, "O1": {"Vzz_1e21_V_per_m2": 3.61, "asymmetry": 0.39, "Vzz_axis": "along b", "isotope": "17O", "quadrupole_coupling_size_MHz": 2.23, "highest_NQR_line_MHz": 0.652}, "O2": {"Vzz_1e21_V_per_m2": -4.09, "asymmetry": 0.68, "Vzz_axis": "at 74° to its shortest bond (to Sn)", "isotope": "17O", "quadrupole_coupling_size_MHz": 2.53, "highest_NQR_line_MHz": 0.707}, "O3": {"Vzz_1e21_V_per_m2": -5.24, "asymmetry": 0.08, "Vzz_axis": "at 78° to its shortest bond (to Fe)", "isotope": "17O", "quadrupole_coupling_size_MHz": 3.25, "highest_NQR_line_MHz": 0.973}, "O4": {"Vzz_1e21_V_per_m2": -4.43, "asymmetry": 0.14, "Vzz_axis": "at 86° to its shortest bond (to Fe)", "isotope": "17O", "quadrupole_coupling_size_MHz": 2.74, "highest_NQR_line_MHz": 0.819}, "O5": {"Vzz_1e21_V_per_m2": 3.3, "asymmetry": 0.77, "Vzz_axis": "at 31° to its shortest bond (to Fe)", "isotope": "17O", "quadrupole_coupling_size_MHz": 2.04, "highest_NQR_line_MHz": 0.562}, "O6": {"Vzz_1e21_V_per_m2": 4.05, "asymmetry": 0.39, "Vzz_axis": "at 17° to its shortest bond (to Fe)", "isotope": "17O", "quadrupole_coupling_size_MHz": 2.51, "highest_NQR_line_MHz": 0.73}}}, "structure": {"cell": {"a": 16.153, "b": 11.904, "c": 5.256, "beta": 107.84}, "sites": [["Ba", "2a", 0, 0, 0], ["Ba", "4i", 0.28, 0, 0.2674], ["Fe", "4h", 0, 0.3635, 0.5], ["Fe", "8j", 0.1386, 0.2834, 0.166], ["Fe", "8j", 0.1443, 0.1375, 0.6576], ["Sn", "2b", 0, 0.5, 0], ["O", "4i", 0.0988, 0, 0.5167], ["O", "4i", 0.4351, 0, 0.6055], ["O", "8j", 0.0741, 0.3782, 0.8863], ["O", "8j", 0.0833, 0.2548, 0.4279], ["O", "8j", 0.1416, 0.1426, 0.0104], ["O", "8j", 0.24, 0.3607, 0.3252]], "relaxed_in": "r²SCAN+U (U = 2.5 eV on Fe)", "starting_structure": "a calculated one from the Materials Project"}, "ground_state": {"method": "r²SCAN+U", "program": "dft", "energy_above_hull_meV_per_atom": 15, "magnetic_order": "antiferromagnetic"}, "notes_on_the_results": {"notes": ["By Löwdin's projections, O2's p orbital along the axis of Vzz holds 1.77 electrons, and the two across it 1.69 each on average; O3's p orbital along the axis of Vzz holds 1.81 electrons, and the two across it 1.68 each on average; O4's p orbital along the axis of Vzz holds 1.80 electrons, and the two across it 1.70 each on average. These counts move charge from anions to cations, so they compare only between sites with like neighbours, and to about 0.03 electron. In our tests an imbalance of under 0.2 electron followed the gradient poorly."]}, "run_times": {"this_property": ["r²SCAN+U single point with electric field gradients (68 atoms, 48 k-points, spin-polarised): 6.2 min on 16 vCPUs (AMD EPYC).", "r²SCAN+U single point (68 atoms, 48 k-points, spin-polarised): 7.7 min on 16 vCPUs (AMD EPYC).", "Together these used 3.7 vCPU-hours."]}}